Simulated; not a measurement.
{"formula": "AgZnF3", "space_group": "Pm-3m", "property": "dielectric response", "method": {"name": "r²SCAN perturbation theory, at 0 K", "program": "dft", "known_error": "In our tests against measurements, in r²SCAN, electronic permittivities under 5, in transition metals' compounds, were typically 10% off (4 crystals)."}, "notes": ["The indices and the reflectance, at normal incidence, hold well below the gap and above the vibrations, and the polarisability is by Clausius and Mossotti's relation.", "Tensors have x along a and y in the plane of a and b, and a Born tensor is that of the atom at its site's listed position, with a row for each direction of the field.", "The listed frequencies are harmonic, at Γ and transverse, with each degenerate set given once. Stability away from Γ wasn't calculated.", "The remaining notes are on the crystal's structure and ground state.", "A real form can lie above another if it is made at high pressure or temperature. DFT can also misrank two forms, as r²SCAN puts rutile above anatase, and hcp Co above bcc.", "r²SCAN puts Cu's and Ag's filled d levels too high, so such a compound's gap is typically 1 to 2 eV too narrow, and can close."], "values": {"static_permittivity": null, "electronic_permittivity": 2.85, "ionic_permittivity": null, "refractive_index": 1.69, "principal_refractive_indices": [1.689, 1.689, 1.689], "birefringence": 0.0, "reflectance_below_the_gap": 0.066, "electronic_polarisability_Å3_per_formula_unit": 5.76, "static_permittivity_tensor": null, "electronic_permittivity_tensor": [[2.85, 0, 0], [0, 2.85, 0], [0, 0, 2.85]], "born_charges_e": [{"site": "Ag", "mean": 1.47}, {"site": "Zn", "mean": 2.31}, {"site": "F", "mean": -1.26, "tensor": [[-1.6, 0, 0], [0, -1.09, 0], [0, 0, -1.09]]}], "infrared_active_frequencies_cm-1": [36, 158, 480], "permittivity_that_each_adds": null, "other_optical_frequencies_cm-1": [81], "highest_polar_longitudinal_frequency_cm-1": 528}, "structure": {"cell": {"a": 3.984}, "sites": [["Ag", "1a", 0, 0, 0], ["Zn", "1b", 0.5, 0.5, 0.5], ["F", "3c", 0, 0.5, 0.5]], "relaxed_in": "r²SCAN", "starting_structure": "a calculated one from the Materials Project"}, "ground_state": {"method": "r²SCAN", "program": "dft", "energy_above_hull_meV_per_atom": 33, "magnetic_order": "none"}, "notes_on_the_results": {"notes": ["The static permittivity is too unsure to count as a result. It rests on a polar vibration so soft, at 36 cm⁻¹, that a small error in the forces would change it by more than a fifth. As calculated, the static permittivity would be 55.5. The polar vibrations' mean frequency, weighted by what each adds and taken over inverse squares, is only roughly 38 cm⁻¹.", "The lowest optical vibration's kinetic energy is 51% Ag, 36% F and 13% Zn, and the highest one's 88% F and 12% Zn.", "The structure's symmetry forbids piezoelectricity.", "The remaining notes are on the crystal's structure and ground state.", "The crystal lies 33 meV per atom above another structure of this formula, one built by analogy in space group R-3c."]}, "run_times": {"this_property": ["r²SCAN DFPT Γ-point phonons, permittivity and Born charges with their ground state (5 atoms, 256 k-points, further k-points of its own for the field's response): 26 s on 4 vCPUs (AMD EPYC)."]}}